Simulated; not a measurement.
{"formula": "RbH2I3O9", "space_group": "P1", "property": "point defect", "of": {"defect": "Ca on Rb's site", "site": ["Rb", "1a", 0.2767, 0.63, 0.3044]}, "method": {"name": "HSE06 supercell at one k-point, with the atoms held where r²SCAN left them after a search in PBEsol, and corrected for its size", "program": "VASP 6.6.1, with our DFT code for the band gap and the permittivities, and pydefect 0.10.1 for the correction"}, "notes": ["This Ca has its usual valence at a charge of +1, so at −1 the last electrons may be trapped on the host's atoms beside it. Only the nearest neighbours are listed, so longer bonds may be left out.", "The remaining notes are on the crystal's structure and ground state.", "The gap in r²SCAN is typically 20 to 30% too narrow, by our tests."], "caution": "Some of these results are doubtful; see the notes after them.", "structure": {"cell": {"a": 7.482, "b": 7.591, "c": 8.245, "alpha": 77.96, "beta": 85.04, "gamma": 82.76}, "sites": [["Rb", "1a", 0, 0, 0], ["Rb", "1a", 0.2767, 0.63, 0.3044], ["H", "1a", 0.1271, 0.8703, 0.6398], ["H", "1a", 0.1652, 0.3113, 0.6815], ["H", "1a", 0.5654, 0.2275, 0.4782], ["H", "1a", 0.7156, 0.4057, 0.8189], ["I", "1a", 0.2992, 0.5148, 0.8151], ["I", "1a", 0.4918, 0.1343, 0.2321], ["I", "1a", 0.5409, 0.9434, 0.8007], ["I", "1a", 0.7482, 0.6876, 0.4878], ["I", "1a", 0.7844, 0.5016, 0.0652], ["I", "1a", 0.9771, 0.1483, 0.4664], ["O", "1a", 0.0022, 0.5773, 0.0563], ["O", "1a", 0.0472, 0.355, 0.5002], ["O", "1a", 0.1034, 0.0015, 0.6488], ["O", "1a", 0.1792, 0.6534, 0.6457], ["O", "1a", 0.2297, 0.287, 0.7861], ["O", "1a", 0.2734, 0.0584, 0.2426], ["O", "1a", 0.3763, 0.7886, 0.9009], ["O", "1a", 0.4482, 0.2426, 0.4249], ["O", "1a", 0.4534, 0.3532, 0.0944], ["O", "1a", 0.5212, 0.4798, 0.7162], ["O", "1a", 0.5509, 0.851, 0.4999], ["O", "1a", 0.5955, 0.0179, 0.985], ["O", "1a", 0.6788, 0.6124, 0.308], ["O", "1a", 0.7409, 0.7832, 0.7954], ["O", "1a", 0.7581, 0.1626, 0.5759], ["O", "1a", 0.8251, 0.2812, 0.2043], ["O", "1a", 0.8308, 0.3875, 0.8754], ["O", "1a", 0.9103, 0.8381, 0.3819]], "relaxed_in": "r²SCAN", "starting_structure": "a measured one from the Crystallography Open Database"}, "values": {"host_band_gap_eV": 4.84, "stable_charges": [1, -1], "transition_levels": [{"charges": "+1/-1", "above_valence_band_eV": 3.02, "below_conduction_band_eV": 1.83}]}, "ground_state": {"method": "r²SCAN", "program": "our DFT code", "energy_above_hull_meV_per_atom": 0, "magnetic_order": "none"}, "notes_on_the_results": {"notes": ["Charges from +1 to −1 were calculated, in a supercell of 60 atoms whose images lie 10.0 Å apart. There, at one mean-value k-point, away from Γ, VASP relaxed 13 defect structures with PBEsol, and then, with r²SCAN, the best at each charge that the defect held. A relaxation stops, often at its first step in the second functional, once it is predicted to gain under 4 meV more in the first or 8 meV in the second, and that gain is counted. One that runs out of steps may have up to 50 meV left. The size correction (after Kumagai and Oba) uses a static permittivity of 6.9 to 14.0 by axis. Of two sites it is on the one that is lowest at a charge of +1, by 0.17 eV in PBEsol. Its other charges were started only there, and on another site its levels may differ.", "VASP then ran HSE06 on three of the defect's structures and on the perfect cell, with the atoms held. Those are the states that were stable in r²SCAN or might become so, and the hybrid hasn't tested any other charge. The valence-band top is the perfect cell's highest level, moved by r²SCAN's step from its k-point to the true top, and the gap of 4.8 eV is HSE06's by our DFT code. These values leave out spin–orbit coupling, which narrows the ground state's gap by 0.10 eV.", "As the Fermi level rises through the gap, the defect's charge goes from +1 to −1. (+1/−1) lies 3.02 eV above the valence-band top and 1.83 eV below the conduction-band bottom. It takes more than one electron at once (negative U), and there the charge 0 lies 0.69 eV higher.", "Counting from the valence-band top, the study from r²SCAN's energies, in the same gap, has (+1/−1) at 2.93 eV.", "At a charge of +1, it has 6 O at 2.38 to 3.32 Å, where Rb had 10 O at 2.88 to 3.49 Å (of which 4 O are now 3.30 to 3.98 Å away), and lies 0.8 Å off the site. At a charge of −1, it has 7 O at 2.28 to 3.27 Å and 1 H at 2.64 Å, where Rb had 10 O at 2.88 to 3.49 Å (of which 4 O are now 3.63 to 4.62 Å away), and lies 1.4 Å off the site, and 2 O atoms have moved 0.6 to 0.8 Å off their sites.", "At a charge of −1, HSE06 leaves a force of 0.8 eV/Å, net of any in the perfect cell, on an atom, so that state might gain up to some tenths of an eV by relaxing.", "At a charge of −1 at least one starting structure didn't settle, or rearranged the whole cell, and is left out.", "HSE06 often makes so wide a gap too narrow, by a few tenths of an eV or, in the widest, by over 2 eV, so levels may lie further from one edge or both than is given, and one just inside the true gap may be missed."], "on_the_method": {"known_error": "Twenty donors' levels were 0.13 eV from measured ones on average, but the eight deeper than 0.1 eV were 0.3 off and the worst 1.2."}}, "run_times": {"this_property": ["Our DFT code, r²SCAN single point (30 atoms, 3×3×3 k-mesh): 15 s on 16 vCPUs (AMD EPYC).", "Our DFT code, HSE06 single point with band energies (30 atoms, 18 k-points, bands at 4 k-points): 5.5 min on 16 vCPUs (AMD EPYC).", "Our DFT code, r²SCAN single point with band energies (30 atoms, 48 k-points, bands at 4 k-points): 19 s on 16 vCPUs (AMD EPYC).", "Our DFT code, r²SCAN DFPT Γ-point phonons, permittivity and Born charges with their ground state (30 atoms, 3×3×3 k-mesh, further k-points of its own for the field's response): 2.9 min on 16 vCPUs (AMD EPYC).", "pydefect, finite-size charge corrections, 14 runs: 2 to 4 s each on 4 vCPUs, summing to 41 s.", "Its runs, timed or not, include those on the perfect crystal, and the semilocal search for the defect's structures."]}}